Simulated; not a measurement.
{"film": "amorphous In–Ga–Zn oxide (In:Ga:Zn = 5:1:3)", "defect": "one added H", "method": "Plane-wave PAW DFT in VASP 6.6.1, with the potentials In_d, Ga_d_GW, Zn, O and H, at 450 eV, in a periodic amorphous cell of about 72 metal atoms, made self-consistent at the one k-point (¼, ¼, ¼). Each run begins with a rough one in PBEsol, which in a charged cell gives a BRMIX warning, as it starts from neutral atoms. Every run is a single point at a structure that r²SCAN relaxed in our DFT code, in a cell that a learned potential had quenched. A defect's structure is a minimum from a search about one site. It needn't be the lowest there, nor its charge the stable one. The cell has one defect for about 100 O, and a uniform background cancels any charge. Its O are matched to the perfect film's by the least movement, which also names any vacant site, and a distance from the defect is from the nearest of that site and its H. r²SCAN and LAK are meta-GGAs, and HSE06 is a screened hybrid. A quadrupole coupling, as NMR sees it, is C_Q = eQV_zz/h, where V_zz is the largest principal value in size of the electric field gradient at the nucleus, with the atoms at rest and no spin. η is that tensor's asymmetry, from 0 to 1, and near 1 the sign of C_Q means little. Q is 2.85783 for ²H, −25.58 for ¹⁷O, 772 for ¹¹⁵In, 107 for ⁷¹Ga and 122 for ⁶⁷Zn, in mb (Pyykkö, Mol. Phys. 116, 1328, 2018), the last good to 8%. The cores are frozen, so their polarisation is left out. The atoms described are any H, any hydroxyl's O, the nearest metal to any H on metal and, where electrons are trapped, the nearby metal or pair of metals whose spheres gain most s electrons in r²SCAN. Beside an H, those must also match the metals that hold the electrons in our DFT code. If that leaves no O or no metal, the most changed one is added, which is that within 4 Å whose 1s level the defect moves most, up or down. In, Ga and Zn count as bonded to O within 2.65, 2.35 and 2.5 Å, and to H within 2.45, 2.2 and 2.25, and H to O within 1.3.", "film's_making": "The film is modelled by 6 cubic, periodic and stoichiometric cells of 168 atoms, with no surface and no hydrogen of their own. A learned potential cooled each from a melt, at 10 K/ps from 1,900 to 700 K, at no pressure. 2 more of this film's cells were dropped for beginning to crystallise. r²SCAN relaxed the cells to zero pressure, though a cube keeps a shear stress of about 1 GPa, and aged them: it put a vacancy (neutral, and +2) or a proton at each O, or a hydride beside each metal atom, relaxed, undid that and relaxed again, and kept any form that was over 0.04 eV lower with no O–O or metal–metal bond. A wider search can still find lower ones. A sputtered or ALD film isn't made so, and its structure may differ.", "known_errors": "Against PySCF's r²SCAN with all electrons in 11 small molecules, the gradients at In, Ga and Zn were on average 10 to 12% too small with the usual potentials, and 2 to 4% with semicore ones, which free the next s and p shells. With either they were about 4% too small at O, and 3% too large at H. In four cells of amorphous InGaZnO₄, semicore potentials raised In's by 10%, Ga's by 9% and Zn's by 4%. No value here is corrected for that. In five defects' cells with the usual potentials, a cutoff of 600 eV or four k-points moved an element's in r²SCAN by under 1% on average. No larger cell was tried, and no second code has repeated a film.", "lab_check": "Against seven measured couplings of Zn, Ga and O in crystalline oxides and hydroxides, r²SCAN's median miss was 20%, which misses our bar of 15%, LAK's 20% and HSE06's 18%. r²SCAN's were 20 to 26% too small at three Ga, 43% at the one Zn, and up to 17% too large at three O. With semicore potentials, which we tried afterwards, its median miss was 18%. We found none at In or H, or in a film.", "series": "Quadrupole couplings: added H atoms in amorphous In–Ga–Zn oxide (In:Ga:Zn = 5:1:3)", "cell": {"name": "cell 2, site 113", "atoms_with_no_defect": "In40 Ga8 Zn24 O96", "side_Å": 12.97, "film's_density_g/cm³": 6.31}, "charge": "−1", "hydrogen_is": "H on metal", "atoms_within_4_Å_of_the_defect_or_described_below,_by_their_numbers_in_this_cell,_xyz_in_Å": "H 168: 0.00 0.00 0.00; Zn 70: -0.36 0.38 -1.57; In 39: -0.48 1.08 1.41; Zn 54: 1.24 -1.96 -1.13; O 138: -0.39 -2.55 -0.28; O 72: 1.57 2.11 -0.45; O 107: -2.27 -0.29 -1.46; O 99: -2.20 -0.12 1.61; O 113: 1.47 0.46 2.26; O 76: 1.13 -0.48 -2.46; O 152: 2.63 -1.00 -0.03; O 124: -1.24 2.69 0.36; Zn 56: 2.85 0.70 -1.01; Ga 45: 2.47 -1.01 1.78; Ga 40: -3.16 -0.58 0.14; O 110: -0.90 1.99 -2.67; In 3: 0.04 3.42 -1.19; O 132: -0.77 0.99 3.62; In 7: 2.39 2.60 1.53; Zn 58: -1.41 -3.28 -1.72", "about_this_form": ["This form came from a search for H on metal, which usually isn't the lowest at this charge: in r²SCAN a hydroxyl beside a metal–metal bond is often lower."], "nuclei": [{"nucleus": "²H of atom 168", "is": "an H on metal", "neighbours_(and_how_many_O_each_metal_has)": "Zn at 1.65 Å (3 O), In at 1.84 Å (4 O); nearest O at 2.59 and 2.67 Å", "C_Q_MHz": {"r²SCAN": 0.064, "LAK": 0.066, "HSE06": 0.067}, "η": {"r²SCAN": 0.48, "LAK": 0.48, "HSE06": 0.48}}, {"nucleus": "¹⁷O of atom 72", "is": "the most changed O within 4 Å", "neighbours_(and_how_many_O_each_metal_has)": "Zn at 1.98 Å (4 O), In at 2.15 Å (6 O), In at 2.20 Å (6 O)", "from_the_defect_Å": 2.67, "in_the_perfect_film": "Zn at 2.10 Å (4 O), Zn at 2.11 Å (5 O), In at 2.27 Å (6 O), In at 2.47 Å (6 O), In at 2.49 Å (6 O)", "moved_from_there_Å": 0.59, "in_the_perfect_film_in_r²SCAN": {"C_Q_MHz": 1.32, "η": 0.53}, "C_Q_MHz": {"r²SCAN": 5.1, "LAK": 4.85, "HSE06": 5.28}, "η": {"r²SCAN": 0.22, "LAK": 0.27, "HSE06": 0.17}}, {"nucleus": "⁶⁷Zn of atom 70", "is": "the nearest metal to an H on metal", "neighbours": "O at 1.94, 2.02 and 2.03 Å; H at 1.65 Å; nearest metal Zn at 2.87 Å", "from_the_defect_Å": 1.65, "in_the_perfect_film": "O at 1.91, 1.95, 2.03 and 2.10 Å; nearest metal In at 2.90 Å", "moved_from_there_Å": 0.27, "in_the_perfect_film_in_r²SCAN": {"C_Q_MHz": -19.7, "η": 0.97}, "C_Q_MHz": {"r²SCAN": 23.8, "LAK": 24.4, "HSE06": 24.1}, "η": {"r²SCAN": 0.22, "LAK": 0.19, "HSE06": 0.23}}], "other_atoms_within_4_Å": {"columns": "the atom (and its neighbours), its distance from the defect in Å, C_Q in MHz in the perfect film in r²SCAN, the same here in r²SCAN, LAK and HSE06, and η here in r²SCAN", "rows": ["In 39 (4 O and 1 H, was 6 O) 1.84 281 108 110 115 0.32", "Zn 54 (5 O) 2.58 16.1 19.2 19.5 19.7 0.21", "O 138 (GaZn2) 2.59 3.31 3.68 3.50 3.81 0.42", "O 107 (InGaZn) 2.71 4.90 3.66 3.46 3.82 0.86", "O 99 (In2Ga) 2.73 4.79 4.73 4.19 5.05 0.60", "O 113 (In2GaZn) 2.74 -3.96 -3.84 -3.70 -4.00 0.42", "O 76 (InZn2, was InZn3) 2.75 -1.60 1.31 1.17 1.42 0.85", "O 152 (InGaZn2) 2.81 -2.49 -2.61 -2.51 -2.69 0.40", "O 124 (In3) 2.99 4.90 5.02 4.61 5.33 0.73", "Zn 56 (4 O, was 5 O) 3.11 -12.1 -18.1 -18.5 -19.3 0.27", "Ga 45 (4 O) 3.21 12.8 12.0 12.1 12.5 0.23", "Ga 40 (4 O) 3.22 10.6 6.5 6.4 6.6 0.67", "O 110 (In2Zn2) 3.45 3.02 3.19 3.00 3.33 0.36", "In 3 (6 O) 3.62 -154 157 156 166 0.74", "O 132 (In3Zn) 3.83 -2.31 -2.29 -2.08 -2.46 0.84", "In 7 (6 O) 3.85 -178 153 151 161 0.31", "Zn 58 (4 O) 3.96 41.7 43.7 44.3 44.3 0.62"]}, "run_times": ["r²SCAN ground state, with core levels and field gradients, in VASP, 2 runs (168 to 169 atoms): 593 to 633 s each on 16 vCPUs (AMD EPYC, Intel Xeon).", "LAK ground state, with core levels and field gradients, in VASP (169 atoms): 709 s on 16 vCPUs (Intel Xeon).", "HSE06 ground state, with core levels and field gradients, in VASP (169 atoms): 2,758 s on 16 vCPUs (AMD EPYC)."]}